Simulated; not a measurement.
{"material": "amorphous Si₁O₁.₇₁N₀.₁₉ on monolayer WSe₂", "family": "amorphous insulators on monolayer channels", "design": {"channel": "WSe2", "host": "Si", "guest": null, "share": 0.3, "nitrogen": 0.1}, "what": "one periodic stack of amorphous Si₁O₁.₇₁N₀.₁₉ and monolayer WSe₂, with two interfaces", "formula": "W12H8N10O85Se24Si48", "method": "A stack is periodic, with one perfect trigonal prismatic sheet of 12 formula units between the two faces of a film of the insulator. The film was melted and quenched alone by the learned potential PET-MAD, with every mass set to 25 u, and four hydrogens on each face, which extra anions balance (two H₂O in an oxide). Restraints kept it within 21 Å, the anions apart, and each hydrogen on an anion near its face. That potential, with D3's dispersion, laid the sheet on the film and set the stack's height. Then r²SCAN+rVV10 relaxed its atoms for up to about eight steps at Γ, and r²SCAN at one other k-point lined up the sheet and the film's middle by the potentials at their atoms. The insulator's edges are medians over 6 cells of the glass alone, which PET-MAD quenched and r²SCAN relaxed. They are from PBE0 with 1/ε∞ of exact exchange, in one snapshot of PET-MAD's zero-point and 300 K vibrations. The sheet is cut from the 2H crystal, as r²SCAN+rVV10 relaxes that. Its edges are the free sheet's in HSE06, each moved as spin–orbit coupling moves r²SCAN's. The code is our DFT code, but for the crystal, the spin–orbit shifts and the glass's ε∞, which are VASP's.", "check_against_measurements": {"summary": "This method failed its check, against 20 barriers for holes by photoemission on MoS₂ and WS₂ of one or more layers. A change of insulator was 1.31 eV off (root mean square), where 0.5 was allowed and predicting no change gives 1.28. The values were 1.0 eV off, and the worst, one each of TiO₂ and ZnO, 2.5 eV. Three changes of channel on silica were 0.95 eV off, against 0.57. Six conduction edges by internal photoemission were from 0.4 eV too low to 1.4 eV too high. These figures are from before hydrogen was tethered to the anions in the melt. The channel's gap, which the barrier for electrons subtracts, is unchecked, as are the density, the permittivity and the bonds.", "properties": {}}, "caveats": ["The barriers rest on the dipoles of the film's faces, which the potential and the assumed amount of hydrogen set, and the standard errors leave that out. The potential feels no long-range field, and nothing keeps a film unpolarised. So a stack's barriers are for the film's middle, between faces whose own can differ by 2 eV. An insulator that is grown on a sheet may meet it quite differently, and its screening of the sheet's gap isn't included.", "A stack has a gap if r²SCAN gives it over 0.3 eV at its one k-point. The others are averaged in, and the mean is unsound if they are the majority.", "By our own rule, a cell is partly crystallised if its cations' strongest Bragg peak is over half a perfect crystal's. Glassy ones have 0.15 to 0.4 of it, and some lie between.", "The hybrid's gaps of these glasses can miss those of real films by about 2 eV either way. Silica's is 9.9 eV against a measured 8.9 (Afanas'ev and Stesmans, 2000).", "The quick quench leaves defects in some films, such as molecules of water, or silicon with under four anions."], "against_photoemission": "This very pair wasn't compared. In the check's SiO₂ on multilayer WSe₂, the insulator's conduction edge over the channel's valence edge is 0.41 eV below one group's measured value. Nitrogen moves the valence edge, and this design may miss by another amount.", "this_stack": {"electron_barrier_ev": 2.566, "hole_barrier_ev": 4.217, "r2scan_gap_at_one_k_point_ev": 1.334}, "mean_of_all_stacks": {"electron_barrier_ev": 2.07, "hole_barrier_ev": 4.713, "percent_with_a_gap": 100.0}, "partly_crystallised": false, "strongest_bragg_peak_of_the_cations": 0.237, "closest_pair_across_without_hydrogen": {"atoms": "Se–O", "angstrom": 3.17}, "hydrogens_on_no_anion": 0, "oxygens_with_two_or_more_hydrogens": 0, "silicons_with_under_four_anions": 2, "quench_ps": 13.8, "structure_from_learned_potential": {"lattice_angstrom": [[11.424, 0.0, 0.0], [-5.712, 9.894, 0.0], [0.0, 0.0, 29.13]], "sites_fractional": [["W", 0.1805, 0.6787, 0.0496], ["Se", 0.846, 0.345, 0.993], ["Se", 0.8459, 0.346, 0.1066], ["W", 0.3462, 0.0116, 0.05], ["Se", 0.0139, 0.6793, 0.9924], ["Se", 0.013, 0.6787, 0.1061], ["W", 0.1804, 0.1787, 0.0499], ["Se", 0.8463, 0.8454, 0.9924], ["Se", 0.8454, 0.8439, 0.1065], ["W", 0.3458, 0.5117, 0.0497], ["Se", 0.013, 0.1779, 0.9933], ["Se", 0.0125, 0.1782, 0.1068], ["W", 0.5122, 0.8443, 0.0498], ["Se", 0.1792, 0.5115, 0.9925], ["Se", 0.1796, 0.512, 0.1069], ["W", 0.5119, 0.3448, 0.0492], ["Se", 0.1809, 0.0124, 0.9929], ["Se", 0.1794, 0.0119, 0.107], ["W", 0.6787, 0.6786, 0.0491], ["Se", 0.3455, 0.3451, 0.9922], ["Se", 0.3469, 0.3458, 0.1068], ["W", 0.8453, 0.0109, 0.0499], ["Se", 0.5117, 0.6782, 0.9922], ["Se", 0.5129, 0.6777, 0.1068], ["W", 0.6792, 0.1781, 0.0499], ["Se", 0.3464, 0.8454, 0.9926], ["Se", 0.3463, 0.8449, 0.1071], ["W", 0.8467, 0.5122, 0.0492], ["Se", 0.5127, 0.1777, 0.9926], ["Se", 0.513, 0.1794, 0.1068], ["W", 0.0136, 0.8461, 0.0495], ["Se", 0.6794, 0.5118, 0.9921], ["Se", 0.6798, 0.5117, 0.1052], ["W", 0.0131, 0.3456, 0.0499], ["Se", 0.6791, 0.0115, 0.993], ["Se", 0.679, 0.0114, 0.1069], ["O", 0.1598, 0.3758, 0.6166], ["Si", 0.8668, 0.265, 0.6777], ["O", 0.2652, 0.4191, 0.3388], ["O", 0.634, 0.4269, 0.7103], ["O", 0.0692, 0.0669, 0.6317], ["O", 0.989, 0.3328, 0.5197], ["N", 0.6359, 0.9971, 0.6169], ["O", 0.9209, 0.9782, 0.3508], ["O", 0.0038, 0.2782, 0.3412], ["Si", 0.8978, 0.61, 0.4826], ["O", 0.6246, 0.6318, 0.5584], ["Si", 0.4066, 0.9703, 0.4557], ["O", 0.0883, 0.7052, 0.6219], ["O", 0.3412, 0.5737, 0.7604], ["Si", 0.2218, 0.0994, 0.6227], ["O", 0.8159, 0.5891, 0.4356], ["O", 0.5866, 0.3939, 0.6186], ["O", 0.6964, 0.888, 0.3975], ["O", 0.8783, 0.2251, 0.8977], ["Si", 0.6725, 0.663, 0.3139], ["O", 0.7795, 0.1631, 0.8167], ["N", 0.1925, 0.383, 0.4514], ["O", 0.5365, 0.0137, 0.4221], ["Si", 0.8418, 0.2117, 0.3419], ["O", 0.3215, 0.2404, 0.4704], ["Si", 0.3466, 0.6782, 0.7217], ["Si", 0.1461, 0.4198, 0.5004], ["Si", 0.5687, 0.3312, 0.7549], ["Si", 0.1085, 0.032, 0.7609], ["Si", 0.3381, 0.3937, 0.4677], ["Si", 0.1278, 0.2504, 0.7444], ["O", 0.8138, 0.2155, 0.7289], ["O", 0.4688, 0.0523, 0.5045], ["Si", 0.1951, 0.7145, 0.4962], ["O", 0.7483, 0.6575, 0.2677], ["Si", 0.9598, 0.0569, 0.6694], ["O", 0.194, 0.3405, 0.6991], ["Si", 0.9744, 0.9555, 0.8503], ["O", 0.2798, 0.0216, 0.336], ["O", 0.8551, 0.466, 0.5058], ["O", 0.0037, 0.4109, 0.6783], ["O", 0.521, 0.5354, 0.3149], ["O", 0.5823, 0.4959, 0.2024], ["N", 0.868, 0.7052, 0.5241], ["O", 0.3297, 0.7909, 0.7531], ["N", 0.1258, 0.5484, 0.3091], ["O", 0.2483, 0.3901, 0.5357], ["Si", 0.294, 0.1554, 0.4244], ["O", 0.7913, 0.8886, 0.5655], ["N", 0.488, 0.8129, 0.694], ["Si", 0.4921, 0.8521, 0.637], ["Si", 0.7278, 0.9135, 0.611], ["O", 0.5696, 0.7665, 0.6152], ["O", 0.1929, 0.9703, 0.736], ["O", 0.0577, 0.6851, 0.4698], ["Si", 0.3469, 0.3034, 0.8132], ["O", 0.355, 0.8237, 0.613], ["Si", 0.6554, 0.1551, 0.6051], ["O", 0.9551, 0.6091, 0.3596], ["Si", 0.8292, 0.1087, 0.8588], ["Si", 0.4596, 0.9193, 0.7284], ["O", 0.344, 0.2093, 0.8562], ["Si", 0.2805, 0.3722, 0.5878], ["Si", 0.7614, 0.93, 0.3463], ["O", 0.5371, 0.295, 0.5334], ["N", 0.7243, 0.2249, 0.5529], ["O", 0.8313, 0.8261, 0.8655], ["O", 0.2163, 0.7797, 0.3672], ["O", 0.6779, 0.2983, 0.7783], ["Si", 0.7102, 0.1763, 0.7712], ["O", 0.7065, 0.7992, 0.4839], ["O", 0.8702, 0.6607, 0.5715], ["O", 0.7898, 0.2078, 0.3938], ["O", 0.0869, 0.983, 0.8888], ["O", 0.7539, 0.0506, 0.4658], ["O", 0.0536, 0.8704, 0.3854], ["Si", 0.2354, 0.4806, 0.8007], ["O", 0.4841, 0.5115, 0.469], ["Si", 0.4837, 0.27, 0.586], ["O", 0.6757, 0.4027, 0.2682], ["O", 0.2029, 0.7994, 0.5419], ["O", 0.6467, 0.6159, 0.653], ["Si", 0.7481, 0.7554, 0.5306], ["O", 0.3026, 0.1481, 0.6709], ["Si", 0.71, 0.5281, 0.2351], ["Si", 0.1027, 0.6243, 0.356], ["O", 0.5002, 0.3865, 0.7913], ["O", 0.1892, 0.5676, 0.8313], ["O", 0.9237, 0.9595, 0.4409], ["Si", 0.3704, 0.4173, 0.3028], ["O", 0.1875, 0.5765, 0.5116], ["Si", 0.0108, 0.9839, 0.3944], ["O", 0.1014, 0.3516, 0.7771], ["Si", 0.2191, 0.825, 0.5958], ["N", 0.219, 0.198, 0.7768], ["O", 0.1199, 0.5168, 0.389], ["O", 0.2231, 0.966, 0.6059], ["Si", 0.334, 0.0726, 0.7104], ["Si", 0.2119, 0.9149, 0.3788], ["O", 0.7601, 0.0579, 0.3238], ["O", 0.3286, 0.8096, 0.4663], ["Si", 0.1522, 0.4305, 0.6671], ["O", 0.445, 0.184, 0.7431], ["Si", 0.1315, 0.4313, 0.3452], ["O", 0.9536, 0.0861, 0.8441], ["O", 0.3134, 0.4191, 0.8301], ["O", 0.8174, 0.921, 0.6554], ["O", 0.506, 0.1448, 0.6047], ["O", 0.3568, 0.2692, 0.3008], ["O", 0.1515, 0.1232, 0.4004], ["Si", 0.7682, 0.9232, 0.4478], ["Si", 0.3939, 0.1808, 0.3354], ["O", 0.409, 0.5046, 0.6097], ["O", 0.2534, 0.589, 0.6791], ["O", 0.5368, 0.1955, 0.3206], ["O", 0.9196, 0.1698, 0.6559], ["N", 0.3186, 0.2418, 0.5904], ["O", 0.8376, 0.5506, 0.6506], ["Si", 0.6811, 0.8053, 0.8798], ["O", 0.6741, 0.8045, 0.3127], ["O", 0.4084, 0.2452, 0.3862], ["O", 0.745, 0.2555, 0.6471], ["Si", 0.5989, 0.2036, 0.5132], ["O", 0.8018, 0.3004, 0.3097], ["Si", 0.8797, 0.3691, 0.5404], ["Si", 0.691, 0.1268, 0.4353], ["O", 0.0196, 0.9276, 0.8005], ["Si", 0.6808, 0.3326, 0.3153], ["N", 0.2937, 0.0037, 0.4284], ["Si", 0.8102, 0.5723, 0.3803], ["O", 0.3447, 0.4507, 0.2497], ["O", 0.5766, 0.0297, 0.7607], ["N", 0.0185, 0.0833, 0.7252], ["O", 0.7046, 0.4222, 0.3612], ["O", 0.8386, 0.5543, 0.2038], ["O", 0.9385, 0.4636, 0.5863], ["Si", 0.9364, 0.5952, 0.6058], ["O", 0.4052, 0.9898, 0.6924], ["Si", 0.5629, 0.6164, 0.6085], ["O", 0.7567, 0.6683, 0.3593], ["O", 0.7057, 0.9614, 0.8755], ["O", 0.6782, 0.2414, 0.4648], ["Si", 0.6786, 0.4926, 0.6596], ["H", 0.5009, 0.4851, 0.217], ["H", 0.8842, 0.6376, 0.187], ["H", 0.2691, 0.378, 0.2342], ["H", 0.1116, 0.5519, 0.2754], ["H", 0.4218, 0.2475, 0.876], ["H", 0.1112, 0.5168, 0.8504], ["H", 0.1777, 0.0553, 0.8821], ["H", 0.9295, 0.2175, 0.9228]]}, "structure_after_r2scan": {"lattice_angstrom": [[11.424, 0.0, 0.0], [-5.712, 9.894, 0.0], [0.0, 0.0, 29.13]], "sites_fractional": [["W", 0.2194, 0.7863, 0.0477], ["Se", 0.8858, 0.4531, 0.9898], ["Se", 0.8865, 0.4527, 0.1045], ["W", 0.3861, 0.1198, 0.0478], ["Se", 0.0529, 0.7863, 0.9902], ["Se", 0.0521, 0.7861, 0.1048], ["W", 0.2205, 0.2865, 0.0476], ["Se", 0.8864, 0.9532, 0.99], ["Se", 0.8856, 0.9528, 0.1047], ["W", 0.3855, 0.6191, 0.0477], ["Se", 0.0533, 0.2862, 0.9907], ["Se", 0.0526, 0.2865, 0.1045], ["W", 0.5524, 0.9536, 0.048], ["Se", 0.2197, 0.6203, 0.9901], ["Se", 0.2188, 0.6192, 0.1049], ["W", 0.5527, 0.4534, 0.0476], ["Se", 0.2201, 0.1199, 0.9903], ["Se", 0.2194, 0.1197, 0.105], ["W", 0.7193, 0.7864, 0.0473], ["Se", 0.3863, 0.4532, 0.9901], ["Se", 0.3864, 0.453, 0.1051], ["W", 0.8849, 0.119, 0.0475], ["Se", 0.5515, 0.787, 0.9907], ["Se", 0.5528, 0.7861, 0.105], ["W", 0.7197, 0.2865, 0.0474], ["Se", 0.386, 0.9531, 0.9904], ["Se", 0.3856, 0.9532, 0.1052], ["W", 0.8859, 0.6193, 0.0474], ["Se", 0.5525, 0.2864, 0.9902], ["Se", 0.5534, 0.287, 0.1049], ["W", 0.0528, 0.9532, 0.0474], ["Se", 0.7193, 0.6195, 0.99], ["Se", 0.7194, 0.6203, 0.1046], ["W", 0.0526, 0.4537, 0.0472], ["Se", 0.718, 0.1193, 0.9903], ["Se", 0.7196, 0.1203, 0.1051], ["O", 0.1468, 0.345, 0.6181], ["Si", 0.8544, 0.2356, 0.678], ["O", 0.2561, 0.3883, 0.3425], ["O", 0.6212, 0.3957, 0.7103], ["O", 0.0573, 0.0377, 0.6328], ["O", 0.9807, 0.3054, 0.5187], ["N", 0.624, 0.9671, 0.6165], ["O", 0.9126, 0.9519, 0.3506], ["O", 0.9946, 0.2505, 0.3424], ["Si", 0.8866, 0.5805, 0.4819], ["O", 0.6095, 0.6024, 0.5588], ["Si", 0.3963, 0.9426, 0.4562], ["O", 0.0752, 0.6757, 0.6219], ["O", 0.3259, 0.5473, 0.7613], ["Si", 0.2101, 0.0709, 0.6236], ["O", 0.8071, 0.5611, 0.4344], ["O", 0.5733, 0.3635, 0.6188], ["O", 0.6883, 0.8624, 0.3973], ["O", 0.8996, 0.2456, 0.8899], ["Si", 0.6608, 0.6355, 0.3138], ["O", 0.7694, 0.1329, 0.8164], ["N", 0.1913, 0.3637, 0.4517], ["O", 0.5255, 0.9851, 0.4223], ["Si", 0.8328, 0.1853, 0.3417], ["O", 0.3193, 0.22, 0.4693], ["Si", 0.3325, 0.6513, 0.7223], ["Si", 0.1399, 0.3939, 0.5002], ["Si", 0.5562, 0.3019, 0.7554], ["Si", 0.0963, 0.005, 0.7623], ["Si", 0.3368, 0.3746, 0.4653], ["Si", 0.1155, 0.2231, 0.7453], ["O", 0.8, 0.185, 0.729], ["O", 0.4591, 0.0253, 0.5048], ["Si", 0.1848, 0.6871, 0.4969], ["O", 0.7316, 0.6291, 0.2666], ["Si", 0.9474, 0.0278, 0.6703], ["O", 0.1838, 0.3141, 0.7003], ["Si", 0.9703, 0.941, 0.8533], ["O", 0.2727, 0.9932, 0.3366], ["O", 0.8449, 0.4372, 0.5055], ["O", 0.9912, 0.3813, 0.6793], ["O", 0.5105, 0.5063, 0.3166], ["O", 0.5682, 0.4633, 0.2009], ["N", 0.8506, 0.6706, 0.5239], ["O", 0.315, 0.7639, 0.7533], ["N", 0.1248, 0.523, 0.3113], ["O", 0.2358, 0.3643, 0.5376], ["Si", 0.2877, 0.1305, 0.4243], ["O", 0.7784, 0.8562, 0.5662], ["N", 0.4745, 0.7856, 0.6946], ["Si", 0.4804, 0.8235, 0.6375], ["Si", 0.7157, 0.8829, 0.6115], ["O", 0.5572, 0.7362, 0.6168], ["O", 0.1795, 0.9422, 0.7373], ["O", 0.0476, 0.6582, 0.4704], ["Si", 0.3364, 0.2777, 0.8136], ["O", 0.3424, 0.7934, 0.6137], ["Si", 0.6449, 0.1264, 0.6045], ["O", 0.9473, 0.5845, 0.3581], ["Si", 0.8374, 0.1069, 0.8606], ["Si", 0.4462, 0.892, 0.7291], ["O", 0.3364, 0.1861, 0.8568], ["Si", 0.2676, 0.343, 0.5887], ["Si", 0.7528, 0.9035, 0.3459], ["O", 0.5283, 0.2682, 0.5337], ["N", 0.715, 0.1972, 0.5526], ["O", 0.8255, 0.818, 0.8703], ["O", 0.2073, 0.7518, 0.3693], ["O", 0.6652, 0.2691, 0.7789], ["Si", 0.6983, 0.1474, 0.7718], ["O", 0.6974, 0.7729, 0.4836], ["O", 0.8552, 0.6268, 0.5713], ["O", 0.7775, 0.1795, 0.3933], ["O", 0.0842, 0.9657, 0.8907], ["O", 0.7436, 0.0235, 0.4658], ["O", 0.0448, 0.8446, 0.3856], ["Si", 0.2206, 0.4526, 0.8016], ["O", 0.4827, 0.4906, 0.4702], ["Si", 0.4717, 0.2398, 0.5858], ["O", 0.6682, 0.3765, 0.2665], ["O", 0.1928, 0.7737, 0.5424], ["O", 0.6357, 0.5861, 0.6532], ["Si", 0.733, 0.7239, 0.5303], ["O", 0.2902, 0.1209, 0.672], ["Si", 0.6972, 0.5013, 0.2336], ["Si", 0.0941, 0.5967, 0.357], ["O", 0.4887, 0.3606, 0.7908], ["O", 0.1733, 0.5365, 0.8331], ["O", 0.9154, 0.935, 0.4407], ["Si", 0.3591, 0.3884, 0.3049], ["O", 0.1765, 0.5497, 0.513], ["Si", 0.0032, 0.9592, 0.3943], ["O", 0.0874, 0.3236, 0.7777], ["Si", 0.2068, 0.7961, 0.5964], ["N", 0.2077, 0.1717, 0.7776], ["O", 0.1012, 0.4852, 0.3909], ["O", 0.2121, 0.9371, 0.6077], ["Si", 0.3205, 0.0447, 0.7114], ["Si", 0.2027, 0.8875, 0.3796], ["O", 0.7521, 0.0316, 0.3232], ["O", 0.3188, 0.7821, 0.4672], ["Si", 0.1402, 0.4023, 0.6681], ["O", 0.4312, 0.1545, 0.7446], ["Si", 0.1231, 0.4031, 0.348], ["O", 0.9561, 0.0752, 0.846], ["O", 0.3014, 0.3926, 0.8299], ["O", 0.8054, 0.8911, 0.656], ["O", 0.4949, 0.115, 0.6044], ["O", 0.3466, 0.2406, 0.3015], ["O", 0.1448, 0.0978, 0.4003], ["Si", 0.7595, 0.8971, 0.4475], ["Si", 0.3868, 0.1528, 0.3352], ["O", 0.3963, 0.4739, 0.6117], ["O", 0.2405, 0.5614, 0.6795], ["O", 0.5293, 0.1686, 0.3192], ["O", 0.907, 0.1401, 0.6562], ["N", 0.3062, 0.2116, 0.5907], ["O", 0.8252, 0.5188, 0.6505], ["Si", 0.6833, 0.8096, 0.8881], ["O", 0.6633, 0.7776, 0.3127], ["O", 0.4032, 0.2171, 0.3861], ["O", 0.7331, 0.2257, 0.647], ["Si", 0.5894, 0.1767, 0.513], ["O", 0.7941, 0.2738, 0.3089], ["Si", 0.8714, 0.3407, 0.5397], ["Si", 0.6802, 0.099, 0.4351], ["O", 0.0084, 0.9056, 0.8032], ["Si", 0.6732, 0.3066, 0.3137], ["N", 0.2837, 0.9768, 0.4293], ["Si", 0.802, 0.5461, 0.3789], ["O", 0.3297, 0.4227, 0.2527], ["O", 0.5634, 0.001, 0.7616], ["N", 0.0063, 0.056, 0.7261], ["O", 0.6963, 0.3965, 0.3595], ["O", 0.8273, 0.5368, 0.2018], ["O", 0.9293, 0.434, 0.5861], ["Si", 0.9238, 0.564, 0.6055], ["O", 0.3923, 0.963, 0.693], ["Si", 0.5499, 0.586, 0.6092], ["O", 0.75, 0.6435, 0.3582], ["O", 0.7208, 0.9704, 0.886], ["O", 0.6679, 0.214, 0.4644], ["Si", 0.6665, 0.4619, 0.6596], ["H", 0.4863, 0.4512, 0.2154], ["H", 0.8814, 0.6287, 0.1918], ["H", 0.2513, 0.3522, 0.2376], ["H", 0.1342, 0.5382, 0.2773], ["H", 0.4121, 0.2249, 0.8775], ["H", 0.0937, 0.4857, 0.8517], ["H", 0.1756, 0.0371, 0.8841], ["H", 0.9533, 0.2549, 0.9167]]}, "definitions": "The barrier for holes is the channel's valence edge less the insulator's, and that for electrons is the insulator's conduction edge less the channel's. By our own rule, the glass's valence edge passes over one filled level for every 20 anions, which in oxides usually puts it 0.2 to 0.7 eV under the highest, and with nitrogen can put it further. Its conduction edge passes over up to as many empty levels that are spread over fewer than ten atoms.", "run_times": ["r²SCAN and HSE06 on the channel in our DFT code, 2 runs (3 to 12 atoms): 24 to 45 s each on 16 vCPUs (AMD EPYC, Intel Xeon).", "melt, quench and vibrations of the glass with PET-MAD, 6 runs (119 atoms): 1,652 to 2,579 s each on 4 vCPUs (AMD EPYC).", "r²SCAN relaxation of the glass in our DFT code, 6 runs (119 atoms): 101 to 241 s each on 16 vCPUs (AMD EPYC, Intel Xeon).", "levels of the glass in our DFT code, once with HSE06 and twice with dielectric-dependent PBE0, 6 runs (119 atoms): 208 to 285 s each on 16 vCPUs (AMD EPYC).", "melt and quench of the film with PET-MAD, 16 runs (151 atoms): 2,203 to 2,420 s each on 4 vCPUs (AMD EPYC).", "relaxation of the sheet on the film with PET-MAD and D3, 16 runs (187 atoms): 458 to 989 s each on 4 vCPUs (AMD EPYC).", "r²SCAN+rVV10 relaxation of the stack in our DFT code, 16 runs (187 atoms): 73 to 184 s each on 16 vCPUs (AMD EPYC, Intel Xeon)."]}